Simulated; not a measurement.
{"formula": "AgSCl", "space_group": "Cm", "property": "relaxed structure and formation energy", "method": {"name": "r²SCAN+rVV10", "program": "dft"}, "notes": ["A learned potential took the relaxation's first steps, and DFT finished it. No distortion of lower symmetry was looked for, except any that an order of spins or orbitals brings, so the crystal may be unstable against one.", "The hull is built from a list of measured and predicted phases of these elements, in the same method. Most of those were relaxed by a learned potential and then loosely by DFT, which in a few left the potential's cell as it was.", "In our tests the cohesive energies of 22 transition metals missed by 0.4 eV per atom on average, and a compound carries its elements' errors in proportion.", "The formation energy is relative to fcc Ag, orthorhombic S₈ and Cl₂ molecules.", "Our list of phases has no other structure of this formula, so none was compared.", "r²SCAN+rVV10 puts Cu's and Ag's filled d levels too high, so such a compound's gap is typically 1 to 2 eV too narrow, and can close."], "caution": "Some of these results are doubtful; see the notes after them.", "values": {"formation_energy_eV_per_atom": -0.386, "energy_above_hull_meV_per_atom": 63, "cohesive_energy_eV_per_atom": 2.91, "band_gap_eV": 0.32, "gap_is_direct": false, "least_direct_gap_eV": 0.87, "density_g_per_cm3": 4.28, "volume_Å3_per_atom": 22.66, "magnetic_order": "none", "dimensions_of_bonding": 3, "is_polar": true, "nearest_neighbours_Å": {"S–S": 1.96, "Ag–S": 2.5, "Ag–Cl": 2.51}, "neighbours": {"Ag": "2 S at 2.50 and 2.51 Å and 3 Cl (2 at 2.51 and 1 at 2.97 Å) [distorted AgS₂Cl₃ square pyramid]", "S": "1 S at 1.96 Å and 2 Ag at 2.50 and 2.51 Å", "Cl": "3 Ag (2 at 2.51 and 1 at 2.97 Å, the nearest two 91° apart)"}, "shortest_distances_of_other_pairs_Å": {"Ag–Ag": 3.34}, "lowest_mixture_of_other_formulas": [{"formula": "AgCl", "space_group": "Fm-3m", "share_of_atoms": 0.667, "formation_energy_eV_per_atom": -0.673, "structure_is_from": "the Materials Project"}, {"formula": "S", "share_of_atoms": 0.333}], "energy_above_that_mixture_meV_per_atom": 63}, "structure": {"cell": {"a": 6.437, "b": 12.346, "c": 3.578, "beta": 106.98}, "sites": [["Ag", "4b", 0, 0.1351, 0], ["S", "4b", 0.262, 0.0795, 0.6391], ["Cl", "4b", 0.2193, 0.3383, 0.3537]], "relaxed_in": "r²SCAN+rVV10", "before_relaxation": {"source": "a calculated one from the Alexandria database", "space_group": "Cm", "cell": {"a": 7.03, "b": 13.452, "c": 3.668, "beta": 112.94}, "sites": [["Ag", "4b", 0, 0.1357, 0], ["S", "4b", 0.2377, 0.0731, 0.6783], ["Cl", "4b", 0.2465, 0.3225, 0.3107]]}}, "notes_on_the_results": {"notes": ["With a gap as narrow as this crystal's, r²SCAN+rVV10 can put the wrong valley lowest, as it does in Ge.", "Through its 2 S and 3 Cl, Ag shares edges with 2 Ag, and corners with 4 Ag (Ag–Cl–Ag 103 to 129°).", "No lower state came from starting with parallel or opposed spins.", "The band gap is indirect, from Γ to a point near k = (0.37, 0.37, 0.29). The least direct gap lies at a point near k = (0.64, 0.06, −0.26). Here k is in the reciprocal axes of the conventional cell."], "on_the_method": {"known_error": "On compounds with a large volume per atom in our tests, it missed measured formation enthalpies by 0.06 eV per atom and volumes by 1.7% on average. Its competing phases and elements may have used any of our builds. Put on one zero, their energies agreed within 0.13 meV per atom in nine of ten, but about one magnetic run in fifty ended in another state."}}, "run_times": {"relaxation_and_ground_state": ["The learned potential PET-MAD, first guess at the structure, which DFT may not use (6 atoms): 10 s on 4 vCPUs (Intel Xeon).", "r²SCAN+rVV10 single point, 4 runs (6 atoms): from 15 s (84 k-points, light settings) to 34 s (360 k-points) on 4 vCPUs (Intel Xeon), summing to 87 s.", "r²SCAN+rVV10 relaxation, 3 runs (6 atoms): from 11 s (325 k-points, 2 steps) to 20 s (135 k-points, 8 steps) on 16 vCPUs (Intel Xeon), summing to 44 s.", "r²SCAN+rVV10 single point with band energies (6 atoms, 189 k-points, bands at 286 k-points): 14 s on 16 vCPUs (Intel Xeon).", "r²SCAN+rVV10 single point with band energies, 2 runs (6 atoms, 189 k-points): 21 s (bands at 30 k-points) and 25 s (bands at 35 k-points) on 4 vCPUs (Intel Xeon).", "Together these used 25 vCPU-minutes."]}}